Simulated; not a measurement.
{"formula": "Mn2FeSi", "space_group": "F-43m", "property": "relaxed structure and formation energy", "method": {"name": "r²SCAN", "program": "dft", "known_error": "On magnetic metals in our tests, it missed measured formation enthalpies by 0.08 eV per atom and volumes by 2% on average. Its competing phases and elements may have used one too. Put on one zero, their energies agreed within 0.13 meV per atom in nine of ten, but about one magnetic run in fifty ended in another state."}, "notes": ["A learned potential took the relaxation's first steps, and DFT finished it. No distortion of lower symmetry was looked for, except any that an order of spins or orbitals brings, so the crystal may be unstable against one.", "The hull is built from a list of measured and predicted phases of these elements, in the same method. Most of those were relaxed by a learned potential and then loosely by DFT, which in a few left the potential's cell as it was.", "In our tests the cohesive energies of 22 transition metals missed by 0.4 eV per atom on average, and a compound carries its elements' errors in proportion.", "The states at the Fermi level are averaged over about 0.1 eV.", "A label such as Mn1 counts that element's sites, in the structure's order.", "The formation energy is relative to antiferromagnetic δ-Mn (lower in r²SCAN than its usual form), ferromagnetic bcc Fe and diamond Si.", "r²SCAN puts the magnetic metals Cr, Fe and Co too low in energy beside many of their compounds, so one that has been made can seem unstable, most of all where that element is among its competing phases. In our tests, the formation energies of CoSb, Co₂P, Zr₂Co, HfCo₂, FeGe, FeSi and Cr₃Si lay about 0.1 to 0.2 eV per atom above measured ones, but those of Pt's alloys with Cr or Fe (CrPt₃, FePt, FePt₃ and Fe₃Pt) lay about as far below.", "r²SCAN can give a metal moments that are too large, or that the real one lacks, and can choose the wrong order."], "values": {"formation_energy_eV_per_atom": -0.221, "energy_above_hull_meV_per_atom": 53, "cohesive_energy_eV_per_atom": 4.17, "band_gap_eV": 0.0, "states_at_fermi_level_per_eV_per_atom": 0.39, "unenhanced_sommerfeld_coefficient_mJ_per_K2_per_mol_of_atoms": 0.92, "density_g_per_cm3": 7.13, "volume_Å3_per_atom": 11.29, "magnetic_order": "ferrimagnetic", "kind_of_order_is_decided_in_this_method": true, "net_moment_μB_per_formula_unit": 2.0, "dimensions_of_bonding": 3, "is_polar": false, "nearest_neighbours_Å": {"Fe–Si": 2.45, "Mn–Fe": 2.45, "Mn–Mn": 2.45}, "neighbours": {"Mn1": "4 Mn at 2.45 Å, 4 Si at 2.45 Å and 6 Fe at 2.83 Å", "Mn2": "4 Fe at 2.45 Å, 4 Mn at 2.45 Å and 6 Si at 2.83 Å", "Fe": "10 Mn (4 at 2.45 and 6 at 2.83 Å) and 4 Si at 2.45 Å", "Si": "4 Fe at 2.45 Å and 10 Mn (4 at 2.45 and 6 at 2.83 Å)"}, "shortest_distances_of_other_pairs_Å": {"Fe–Fe": 4.0, "Si–Si": 4.0}, "lowest_mixture_of_other_formulas": [{"formula": "Mn3Si", "space_group": "I4/mmm", "share_of_atoms": 0.529, "formation_energy_eV_per_atom": -0.283, "structure_is_from": "our own calculations"}, {"formula": "MnFeSi", "space_group": "Pnma", "share_of_atoms": 0.309, "formation_energy_eV_per_atom": -0.352, "structure_is_by_analogy": true}, {"formula": "Fe10Si", "space_group": "C2/m", "share_of_atoms": 0.162, "formation_energy_eV_per_atom": -0.097, "structure_is_by_analogy": true}], "energy_above_that_mixture_meV_per_atom": 53}, "structure": {"cell": {"a": 5.653}, "sites": [["Mn", "4a", 0, 0, 0], ["Mn", "4c", 0.25, 0.25, 0.25], ["Fe", "4b", 0.5, 0.5, 0.5], ["Si", "4d", 0.75, 0.75, 0.75]], "relaxed_in": "r²SCAN", "before_relaxation": {"source": "a calculated one from the Open Quantum Materials Database", "space_group": "F-43m", "cell": {"a": 5.586}, "sites": [["Mn", "4a", 0, 0, 0], ["Mn", "4c", 0.25, 0.25, 0.25], ["Fe", "4b", 0.5, 0.5, 0.5], ["Si", "4d", 0.75, 0.75, 0.75]]}}, "notes_on_the_results": {"notes": ["Learned potentials relaxed some other structures of this formula and put them higher, and DFT didn't calculate them, so one may still be lower. The nearest are in space groups Fm-3m and Ama2, and are estimated to lie about 50 and 80 meV per atom higher.", "The relaxed crystal is itself among the listed phases, one built by analogy."]}, "run_times": {"relaxation_and_ground_state": ["The learned potential PET-OMat, first guess at the structure, which DFT may not use (4 atoms): 8 s on 4 vCPUs (Intel Xeon).", "r²SCAN single point, 10 runs: from 3 s (4 atoms, 1,024 k-points, light settings) to 16 s (8 atoms, 512 k-points, spin-polarised, light settings) on 4 vCPUs, summing to 73 s.", "r²SCAN relaxation (4 atoms, 1,024 k-points, spin-polarised, 7 steps): 1.9 min on 4 vCPUs (Intel Xeon 6975P-C).", "r²SCAN single point, 6 runs (spin-polarised, light settings): from 11 s (4 atoms, 1,024 k-points) to 6.6 min (8 atoms, 512 k-points) on 4 vCPUs, summing to 16 min.", "r²SCAN single point (8 atoms, 512 k-points, spin-polarised, light settings): 1.9 min on 16 vCPUs (AMD EPYC).", "r²SCAN single point, with its SCF unconverged (8 atoms, 512 k-points, spin-polarised, light settings): 5.8 min on 4 vCPUs (AMD EPYC).", "r²SCAN relaxation, 4 runs (spin-polarised): from 15 s (4 atoms, 9×9×9 k-mesh, 7 steps) to 30 s (4 atoms, 17×17×17 k-mesh, 4 steps) on 4 vCPUs, summing to 95 s.", "r²SCAN single point with band energies, 3 runs (4 atoms, 17×17×17 k-mesh, spin-polarised): from 13 s (bands at 6 k-points) to 42 s (bands at 177 k-points) on 4 vCPUs (Intel Xeon), summing to 76 s.", "Together these used 2.4 vCPU-hours."]}}